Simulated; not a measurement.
{"material": "P4₁32 Mo₃Al₂C(100) on P4₂/mnm IrO₂(110)", "family": "joints between two conductors", "design": {"substrate": "IrO2", "film": "Mo3Al2C", "fit": 1}, "method": "One abrupt interface between two stoichiometric slabs in vacuum, at 0 K, with the film strained to the substrate. Indices are on the axes of each space group's standard setting. Each crystal was relaxed beforehand in r²SCAN+rVV10 in VASP. The learned potential PET-MAD ranked its faces and endings, and with D3 chose the arrangement, and but for magnetic metals and some other magnets set the film's thinning and inner displacements and each slab's far face, which DFT holds as they are. r²SCAN+rVV10 in our DFT code (PAW, 480 eV, dipole correction) relaxed up to 6 Å on each side of the interface, and the same atoms of each slab alone, for up to three pairs of endings. The values are those of the pair with the highest work of separation less the cost of its two cuts, which is the potential's less what the bare slabs gain in DFT.", "check_against_measurements": {"summary": "The works were compared with published values for 30 pairs. The 6 pairs of solid elements, whose values rest on estimated surface energies, were 0.27 J/m² off (root mean square), but the 24 of a metal on a carbide, nitride or boride, mostly measured as liquid drops and then raised by 28% (the median by which the solid metals' calculated surface energies exceed their liquids' measured surface tensions), were 1.3 J/m² too high on average, and their differences hardly beat predicting none (1.15 against 1.26 J/m²). The work functions of 41 faces, nearly all of elements, were 0.31 eV off, and 0.11 eV too low on average. Works between other compounds, and the distance, are unchecked. About a fifth of the library was added after this comparison: most of its magnets, ordered alloys and semimetals, every crystal of over 24 atoms, and those with Pr, Nd or a noble gas.", "properties": {"work of separation": {"bar": "missed, with an error in a change of 1.18 J/m², against a bar of 0.45 and 1.44 for predicting no change", "least_change_taken_as_resolved": "1.45 J/m²"}, "contact potential": {"bar": "missed, with an error in a change of 0.41 eV, against a bar of 0.30 and 0.82 for predicting no change", "least_change_taken_as_resolved": "0.45 eV"}}}, "warnings": ["Nothing tests how far the two crystals would react in time, or whether this interface could be grown. Other faces, endings or oxygen contents can give very different values."], "caution": "Some of these results are doubtful; see the notes after them.", "substrate": {"formula": "IrO2", "space_group": "P4_2/mnm", "lattice_lengths_A": [4.47, 4.47, 3.159], "face": "(110)", "cells_in_the_ending": 1, "outer_planes_before_relaxing": "O, Ir₂O₂ at 1.2 Å, O at 2.4 Å", "on_the_relaxed_bare_face": "each element's outermost atom lies at a depth of 0.0 Å for O and 1.2 Å for Ir", "bare_work_function_eV": 6.05}, "film": {"formula": "Mo3Al2C", "space_group": "P4_132", "lattice_lengths_A": [6.846, 6.846, 6.846], "face": "(100)", "cells_in_the_ending": 1, "outer_planes_before_relaxing": "MoAl, MoC at 0.5 Å, MoAl at 1.0 Å, MoAl at 1.8 Å", "on_the_relaxed_bare_face": "each element's outermost atom lies at a depth of 0.0 Å for Al, 0.1 Å for Mo and 0.5 Å for C", "note": "The lattice lengths are the unstrained crystal's, and the bare levels the strained film's.", "bare_work_function_eV": 4.33}, "fit": "2 cells of Mo₃Al₂C(100) on 5 of IrO₂(110), with [010] along [1-11], in 99.8 Å² and 204 atoms; the film is strained by +3.2% and +3.2% in the plane and −2.9% along its normal", "values": {"work_of_separation_J_per_m2": 4.06, "shortest_distance_across_A": 1.76, "contact_potential_eV": -1.73}, "standard_errors": {"work_of_separation_J_per_m2": 0.07, "contact_potential_eV": 0.07, "shortest_distance_across_A": 0.04}, "definitions": {"work_of_separation_J_per_m2": "The energy to part the interface into two relaxed slabs, with the film still strained.", "shortest_distance_across_A": "The shortest distance between an atom of the substrate and one of the film.", "contact_potential_eV": "The film's work function less the substrate's, on the bare faces that join.", "standard_errors": "Rough allowances for tied endings, a field in a slab, charge in r²SCAN's bands or a semimetal's gap on the k-mesh. They aren't statistical, and leave out the method's own error."}, "search": ["the learned potential PET-MAD, with D3's dispersion, relaxed 48 placings of 3 pairs of endings, and has a work of separation of 3.98 J/m² for this one", "IrO₂ ends, before relaxing and in one cell of its face, in O, Ir₂O₂ at 1.2 Å, O at 2.4 Å", "Mo₃Al₂C ends, before relaxing and in one cell of its face, in MoAl, MoC at 0.5 Å, MoAl at 1.0 Å, MoAl at 1.8 Å", "Mo₃Al₂C is chiral, and the search may have laid it in either hand"], "other_endings": ["in the same DFT with Mo₃Al₂C ending in MoAl, MoAl at 0.9 Å, MoC at 1.3 Å, MoAl at 1.8 Å, which ranks 0.00 J/m² behind: contact potential −1.74 eV and work of separation 4.13 J/m², with a bare work function of 4.31 eV for Mo₃Al₂C and Al–O nearest across (its joined cell's furthest atom, of C, moved 1.05 Å; less sure, for the start of a reaction or of mixing)", "in the same DFT with Mo₃Al₂C ending in MoC, MoAl at 0.5 Å, MoAl at 1.3 Å, MoC at 1.7 Å, which ranks 0.19 J/m² behind: contact potential −1.87 eV and work of separation 3.93 J/m², with a bare work function of 4.19 eV for Mo₃Al₂C and Al–O nearest across (its joined cell's furthest atom, of C, moved 1.36 Å; less sure, for a rearranged joined cell and the start of a reaction or of mixing)", "another pair of endings ties with the first, in this ranking or in the potential's alone, so its values could have come first"], "bonding": "shortest distance across 1.76 Å (Al–O, the film's atom first); contacts within 1.17 times their covalent radii and 0.7 Å of both atoms' shortest: Al–O 6.0 per nm² at 1.76–1.91 Å, Mo–O 12.0 per nm² at 2.01–2.35 Å, C–Ir 1.0 per nm² at 2.12 Å, Al–Ir 3.0 per nm² at 2.37–2.53 Å, Mo–Ir 5.0 per nm² at 2.53–3.38 Å", "structure": {"cell_A": [[3.159, 6.322, 0.0], [-12.635, 6.322, 0.0], [0.0, 0.0, 38.4]], "symbols": "O Ir Ir O O O O Ir Ir O O O O Ir Ir O O O O Ir Ir O O O O Ir Ir O O O O Ir Ir O O O O Ir Ir O O O O Ir Ir O O O O Ir Ir O O O O Ir Ir O O O O Ir Ir O O O O Ir Ir O O O O Ir Ir O O O O Ir Ir O O O O Ir Ir O O O O Ir Ir O O O O Ir Ir O O O O Ir Ir O O O O Ir Ir O O O O Ir Ir O O O Mo Al Mo C Al Mo Mo Al Mo C Al Mo Mo Al Mo C Al Mo Mo Al Mo C Al Mo Mo Al Mo C Al Mo Mo Al Mo C Al Mo Mo Al Mo C Al Mo Mo Al Mo C Al Mo Mo Al Mo C Al Mo Mo Al Mo C Al Mo Mo Al Mo C Al Mo Mo Al Mo C Al Mo Mo Al Mo C Al Mo Mo Al Mo C Al Mo", "substrate_atoms": 120, "positions_from_the_learned_potential_A": [[-9.48, 6.34, 7.59], [-9.48, 9.5, 8.83], [-7.9, 6.34, 8.74], [-7.9, 8.3, 8.71], [-7.9, 10.7, 8.7], [-9.48, 6.33, 9.99], [-9.48, 9.46, 10.74], [-9.48, 6.32, 11.94], [-7.9, 9.48, 11.94], [-7.9, 11.43, 11.93], [-7.9, 7.53, 11.94], [-9.48, 9.48, 13.16], [-9.48, 6.32, 13.9], [-9.48, 9.47, 15.1], [-7.88, 6.32, 15.14], [-7.88, 8.27, 15.13], [-7.9, 10.68, 15.11], [-9.52, 6.3, 16.32], [-9.48, 9.46, 17.04], [-9.48, 6.39, 18.31], [-7.86, 9.43, 18.2], [-7.89, 11.44, 18.6], [-7.9, 7.52, 18.05], [-9.41, 9.51, 19.51], [-6.32, 6.34, 7.59], [-6.32, 9.5, 8.83], [-4.74, 6.34, 8.74], [-4.74, 8.3, 8.71], [-7.9, 4.38, 8.7], [-6.32, 6.33, 9.99], [-6.32, 9.46, 10.74], [-6.32, 6.32, 11.94], [-4.74, 9.48, 11.94], [-7.9, 5.11, 11.93], [-4.74, 7.53, 11.94], [-6.32, 9.48, 13.16], [-6.32, 6.32, 13.9], [-6.3, 9.48, 15.09], [-4.73, 6.32, 15.15], [-4.72, 8.26, 15.11], [-7.88, 4.37, 15.1], [-6.26, 6.3, 16.4], [-6.25, 9.45, 17.03], [-6.39, 6.34, 18.54], [-4.69, 9.46, 18.22], [-7.91, 5.12, 18.08], [-4.76, 7.55, 18.65], [-6.3, 9.5, 19.51], [-3.16, 6.34, 7.59], [-6.32, 3.18, 8.83], [-1.58, 6.34, 8.74], [-1.58, 8.3, 8.71], [-4.74, 4.38, 8.7], [-3.16, 6.33, 9.99], [-3.16, 9.46, 10.74], [-3.16, 6.32, 11.94], [-4.74, 3.16, 11.94], [-4.74, 5.11, 11.93], [-1.58, 7.53, 11.94], [-3.16, 9.48, 13.16], [-3.16, 6.32, 13.9], [-6.3, 3.16, 15.09], [-1.59, 6.33, 15.13], [-1.56, 8.27, 15.13], [-4.72, 4.37, 15.11], [-3.18, 6.32, 16.38], [-6.27, 3.22, 17.03], [-3.18, 6.34, 18.55], [-4.69, 3.22, 18.22], [-4.74, 5.1, 18.88], [-1.6, 7.55, 18.33], [-6.14, 3.11, 19.64], [-0.0, 0.02, 7.59], [-0.0, 3.18, 8.83], [-11.06, 6.34, 8.74], [-11.06, 8.3, 8.71], [1.58, 4.38, 8.7], [-0.0, 0.01, 9.99], [-0.0, 3.14, 10.74], [-9.48, 12.64, 11.94], [-11.06, 9.48, 11.94], [1.58, 5.11, 11.93], [-11.06, 7.53, 11.94], [0.0, 3.16, 13.16], [0.0, 0.0, 13.9], [-0.01, 3.16, 15.11], [-11.07, 6.31, 15.13], [-11.07, 8.26, 15.12], [1.58, 4.36, 15.12], [-9.46, 12.6, 16.38], [-0.01, 3.22, 17.1], [-0.02, 0.08, 18.51], [-11.04, 9.5, 18.28], [1.57, 5.13, 18.46], [-11.05, 7.57, 18.34], [0.07, 3.44, 19.64], [-0.0, 6.34, 7.59], [-3.16, 3.18, 8.83], [1.58, 6.34, 8.74], [-1.58, 1.98, 8.71], [-1.58, 4.38, 8.7], [-0.0, 6.33, 9.99], [-3.16, 3.14, 10.74], [0.0, 6.32, 11.94], [-1.58, 3.16, 11.94], [-1.58, 5.11, 11.93], [-1.58, 1.21, 11.94], [-3.16, 3.16, 13.16], [0.0, 6.32, 13.9], [-3.14, 3.16, 15.11], [1.58, 6.31, 15.13], [-1.57, 1.94, 15.13], [-1.58, 4.38, 15.1], [-0.01, 6.28, 16.32], [-3.08, 3.22, 17.07], [-0.03, 6.32, 18.35], [-1.56, 3.27, 18.32], [-1.6, 5.17, 18.46], [-1.61, 1.27, 18.18], [-3.41, 2.86, 19.86], [-6.89, 10.67, 30.81], [-7.75, 5.98, 30.8], [-5.89, 7.9, 30.11], [-11.0, 6.02, 30.48], [-8.68, 8.53, 30.29], [-11.54, 7.87, 29.89], [-9.22, 11.19, 29.34], [-4.67, 10.22, 29.25], [-9.75, 6.05, 28.66], [1.71, 3.59, 29.11], [-7.06, 9.5, 28.4], [-6.78, 6.48, 28.27], [-9.94, 8.76, 27.72], [-12.21, 7.01, 27.52], [1.5, 5.02, 27.12], [-8.64, 7.01, 27.23], [-8.25, 11.03, 26.78], [-8.41, 4.8, 26.58], [-7.5, 8.23, 26.02], [0.56, 2.68, 25.88], [-10.08, 6.88, 25.51], [-5.61, 9.27, 25.52], [-9.76, 9.77, 25.19], [2.84, 6.38, 25.0], [-7.04, 10.51, 24.46], [-7.72, 5.87, 24.2], [-5.64, 7.9, 23.88], [-11.26, 6.11, 23.83], [-8.5, 8.22, 23.6], [-11.31, 8.29, 23.36], [-9.32, 10.91, 22.79], [-7.72, 3.91, 22.51], [-9.89, 5.97, 22.29], [1.57, 3.68, 22.09], [-7.02, 9.54, 21.95], [-7.18, 6.78, 21.6], [-9.56, 8.48, 21.29], [-12.08, 7.08, 20.92], [1.37, 5.1, 20.55], [-9.12, 6.73, 20.36], [-8.49, 10.98, 20.28], [-8.36, 4.92, 20.13], [-0.57, 7.51, 30.81], [-1.43, 2.82, 30.8], [0.43, 4.74, 30.11], [-4.68, 2.86, 30.48], [-2.36, 5.37, 30.29], [-5.23, 4.71, 29.89], [-2.9, 8.03, 29.34], [1.65, 7.06, 29.25], [-3.44, 2.89, 28.66], [-4.61, 6.75, 29.11], [-0.74, 6.34, 28.4], [-0.46, 3.32, 28.27], [-3.63, 5.6, 27.72], [-5.89, 3.85, 27.52], [-4.82, 8.18, 27.12], [-2.32, 3.84, 27.23], [-1.94, 7.87, 26.78], [-2.09, 1.64, 26.58], [-1.18, 5.07, 26.02], [-5.76, 5.84, 25.88], [-3.76, 3.72, 25.51], [0.7, 6.11, 25.52], [-3.46, 6.63, 25.13], [-3.47, 9.56, 24.94], [-0.7, 7.36, 24.35], [-1.39, 2.76, 24.24], [0.72, 4.73, 23.92], [-4.78, 2.91, 23.75], [-2.18, 5.12, 23.51], [-5.18, 5.04, 23.26], [-2.97, 7.83, 22.74], [1.66, 7.04, 22.67], [-3.37, 2.98, 22.16], [-4.97, 6.75, 22.13], [-0.67, 6.26, 21.73], [-0.43, 3.23, 21.65], [-3.28, 5.84, 21.08], [-5.69, 4.65, 20.58], [-5.15, 8.16, 20.7], [-1.93, 4.51, 21.52], [-1.89, 8.01, 20.2], [-2.0, 1.38, 20.22]], "relaxed_positions_A": [[-9.48, 6.34, 7.59], [-9.48, 9.5, 8.83], [-7.9, 6.34, 8.74], [-7.9, 8.3, 8.71], [-7.9, 10.7, 8.7], [-9.48, 6.33, 9.99], [-9.48, 9.46, 10.74], [-9.48, 6.32, 11.94], [-7.9, 9.48, 11.94], [-7.9, 11.43, 11.93], [-7.9, 7.53, 11.94], [-9.48, 9.48, 13.16], [-9.48, 6.32, 13.9], [-9.49, 9.48, 15.1], [-7.89, 6.32, 15.15], [-7.9, 8.27, 15.12], [-7.9, 10.69, 15.11], [-9.49, 6.28, 16.34], [-9.53, 9.54, 17.04], [-9.47, 6.42, 18.36], [-7.91, 9.42, 18.16], [-7.91, 11.43, 18.62], [-7.85, 7.5, 18.05], [-9.44, 9.53, 19.54], [-6.32, 6.34, 7.59], [-6.32, 9.5, 8.83], [-4.74, 6.34, 8.74], [-4.74, 8.3, 8.71], [-7.9, 4.38, 8.7], [-6.32, 6.33, 9.99], [-6.32, 9.46, 10.74], [-6.32, 6.32, 11.94], [-4.74, 9.48, 11.94], [-7.9, 5.11, 11.93], [-4.74, 7.53, 11.94], [-6.32, 9.48, 13.16], [-6.32, 6.32, 13.9], [-6.31, 9.49, 15.09], [-4.74, 6.33, 15.13], [-4.73, 8.28, 15.14], [-7.89, 4.38, 15.11], [-6.28, 6.27, 16.39], [-6.29, 9.54, 17.02], [-6.29, 6.38, 18.58], [-4.7, 9.55, 18.21], [-7.88, 5.18, 18.51], [-4.72, 7.62, 18.57], [-6.38, 9.31, 19.4], [-3.16, 6.34, 7.59], [-6.32, 3.18, 8.83], [-1.58, 6.34, 8.74], [-1.58, 8.3, 8.71], [-4.74, 4.38, 8.7], [-3.16, 6.33, 9.99], [-3.16, 9.46, 10.74], [-3.16, 6.32, 11.94], [-4.74, 3.16, 11.94], [-4.74, 5.11, 11.93], [-1.58, 7.53, 11.94], [-3.16, 9.48, 13.16], [-3.16, 6.32, 13.9], [-6.3, 3.18, 15.12], [-1.58, 6.34, 15.11], [-1.57, 8.29, 15.1], [-4.72, 4.39, 15.09], [-3.17, 6.34, 16.31], [-6.26, 3.36, 17.08], [-3.1, 6.44, 18.38], [-4.51, 3.24, 18.29], [-4.57, 5.19, 18.84], [-1.52, 7.63, 17.92], [-6.18, 3.2, 19.53], [-0.0, 0.02, 7.59], [-0.0, 3.18, 8.83], [-11.06, 6.34, 8.74], [-11.06, 8.3, 8.71], [1.58, 4.38, 8.7], [-0.0, 0.01, 9.99], [-0.0, 3.14, 10.74], [-9.48, 12.64, 11.94], [-11.06, 9.48, 11.94], [1.58, 5.11, 11.93], [-11.06, 7.53, 11.94], [0.0, 3.16, 13.16], [0.0, 0.0, 13.9], [0.01, 3.17, 15.12], [-11.07, 6.32, 15.13], [-11.06, 8.27, 15.12], [1.58, 4.38, 15.09], [-9.49, 12.62, 16.34], [0.03, 3.29, 17.09], [0.01, 0.12, 18.53], [-11.07, 9.52, 18.3], [1.55, 5.18, 18.7], [-11.06, 7.58, 18.11], [-0.04, 3.47, 19.65], [-0.0, 6.34, 7.59], [-3.16, 3.18, 8.83], [1.58, 6.34, 8.74], [-1.58, 1.98, 8.71], [-1.58, 4.38, 8.7], [-0.0, 6.33, 9.99], [-3.16, 3.14, 10.74], [0.0, 6.32, 11.94], [-1.58, 3.16, 11.94], [-1.58, 5.11, 11.93], [-1.58, 1.21, 11.94], [-3.16, 3.16, 13.16], [0.0, 6.32, 13.9], [-3.14, 3.18, 15.08], [1.59, 6.33, 15.11], [-1.57, 1.96, 15.12], [-1.57, 4.39, 15.09], [0.02, 6.3, 16.31], [-3.08, 3.25, 17.0], [-0.01, 6.42, 18.37], [-1.63, 3.35, 18.26], [-1.57, 5.24, 18.21], [-1.58, 1.36, 18.5], [-4.5, 1.61, 20.96], [-7.34, 10.56, 30.91], [-8.19, 5.87, 30.9], [-6.34, 7.79, 30.21], [-11.45, 5.91, 30.58], [-9.13, 8.42, 30.39], [-11.99, 7.76, 29.99], [-9.67, 11.08, 29.44], [-5.12, 10.11, 29.35], [-10.2, 5.93, 28.76], [1.26, 3.47, 29.21], [-7.51, 9.39, 28.5], [-7.23, 6.36, 28.36], [-10.39, 8.65, 27.82], [-12.66, 6.89, 27.62], [1.06, 4.91, 27.22], [-9.09, 6.89, 27.33], [-8.7, 10.91, 26.88], [-8.86, 4.69, 26.68], [-7.94, 8.12, 26.12], [0.11, 2.56, 25.98], [-10.53, 6.77, 25.6], [-6.06, 9.16, 25.62], [-10.2, 9.67, 25.22], [2.34, 6.35, 25.07], [-7.41, 10.41, 24.51], [-8.12, 5.77, 24.25], [-6.04, 7.79, 23.94], [-11.59, 5.98, 24.0], [-8.93, 8.1, 23.65], [-11.85, 8.05, 23.34], [-9.72, 11.17, 22.73], [-8.18, 3.76, 22.61], [-10.22, 5.88, 22.31], [1.25, 3.61, 22.25], [-7.5, 9.46, 22.05], [-7.56, 6.76, 21.68], [-9.97, 8.5, 21.35], [-12.69, 7.08, 20.91], [0.98, 5.09, 20.68], [-9.3, 6.76, 20.44], [-8.74, 11.07, 20.27], [-9.04, 4.72, 20.31], [-1.02, 7.4, 30.91], [-1.88, 2.71, 30.9], [-0.02, 4.63, 30.21], [-5.13, 2.75, 30.58], [-2.81, 5.26, 30.39], [-5.67, 4.6, 29.99], [-3.35, 7.92, 29.44], [1.2, 6.95, 29.35], [-3.88, 2.77, 28.76], [-5.05, 6.64, 29.21], [-1.19, 6.23, 28.5], [-0.91, 3.2, 28.36], [-4.07, 5.49, 27.82], [-6.34, 3.73, 27.62], [-5.26, 8.07, 27.22], [-2.77, 3.73, 27.33], [-2.38, 7.75, 26.88], [-2.54, 1.52, 26.68], [-1.63, 4.96, 26.12], [-6.21, 5.72, 25.98], [-4.21, 3.61, 25.6], [0.26, 5.99, 25.62], [-3.87, 6.4, 25.25], [-4.0, 9.53, 25.04], [-1.11, 7.17, 24.4], [-1.81, 2.67, 24.28], [0.31, 4.59, 23.96], [-5.42, 2.73, 23.96], [-2.56, 5.0, 23.48], [-5.51, 4.92, 23.37], [-3.53, 7.54, 22.92], [1.12, 7.03, 22.6], [-3.9, 2.87, 22.54], [-5.39, 6.58, 22.17], [-1.28, 6.08, 21.43], [-0.81, 3.28, 21.64], [-3.99, 5.47, 20.84], [-6.44, 4.49, 20.79], [-5.5, 8.06, 20.75], [-2.58, 4.14, 21.28], [-2.95, 7.88, 20.25], [-2.72, 2.02, 20.12]], "largest_force_eV_per_A": 0.065}, "notes_on_the_results": {"warnings": ["The joined cell has rearranged, moving an atom of O in IrO₂ by 2.5 Å, and another search could end elsewhere.", "The crystals have begun to react or mix, and the values include that. These atoms have lost at least half of their shortest bonds to their own crystal, and are bonded to the other: 1 O of IrO₂ (from Ir to Al)."]}, "run_times": ["structure search with the learned potential PET-MAD and D3 (204 atoms): 490 s on 16 vCPUs (Intel Xeon).", "r²SCAN+rVV10 relaxation of a slab in our DFT code, 7 runs (84 to 204 atoms): 100 to 1,466 s each on 16 vCPUs (AMD EPYC, Intel Xeon).", "r²SCAN+rVV10 single point of a slab in our DFT code, 3 runs (204 atoms): 167 to 225 s each on 60 vCPUs (AMD EPYC, Intel Xeon).", "r²SCAN+rVV10 single point of a slab in our DFT code, 4 runs (84 to 120 atoms): 45 to 147 s each on 16 vCPUs (Intel Xeon)."]}